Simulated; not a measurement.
{"formula": "Cu3MgFe2O8", "space_group": "R-3m", "property": "surface energy and work function", "of": {"face": "(1 0 -1 1)", "termination": "half a plane of Cu, with Fe at 0.58 Å beneath it as cut"}, "method": {"name": "r²SCAN on a slab", "program": "dft", "known_error": "In our r²SCAN tests on four faces of Fe and Ni, work functions were 0.25 to 1.0 eV too low, and Fe's mean surface energy matched measurement; other magnets' are untested."}, "notes": ["The slab was started in the crystal's magnetic order, and no other was tried at the face.", "The surface stress is rough: in our test on one face of a metal, it went from 0.8 to 1.9 N/m with the mesh and the thickness.", "The moments are sizes, for each element's outermost atoms, however deep those lie. Each is within a sphere whose radius is about 0.4 of its atom's shortest bond, so a change in that bond at the face changes the value by that alone.", "The cut leaves half of one plane on each side, and a face that ends in a whole plane can have very different values.", "The cut breaks 10.1 Cu–O (1.99 to 2.06 Å) and 6.8 Fe–O (1.87 Å) bonds per nm², for the two new faces together.", "The slab's atoms weren't shaken in DFT, so any distortion that orders the orbitals at the face may have been missed. In our tests with a U on six faces whose ions have a choice of orbitals, shaking lowered two surface energies, by 12 and 23%.", "The slab is bare and stoichiometric. A learned potential (PET-OMat) chose its cut and starting positions, from which r²SCAN relaxed it. A reconstruction may have been missed, and no other thickness was tried.", "The remaining notes are on the crystal's structure and ground state.", "r²SCAN binds monovalent Cu in oxides too weakly against divalent Cu and the metal, by about 0.1 eV for each Cu atom in our test against measurement. So it makes Cu₂O unstable against CuO and Cu, though the real one is stable.", "Without a U, r²SCAN can turn an insulating oxide or halide with moments into a metal.", "r²SCAN can give a metal moments that are too large, or that the real one lacks, and can choose the wrong order."], "caution": "Some of these results are doubtful; see the notes after them.", "structure": {"cell": {"a": 5.845, "c": 14.303}, "sites": [["Cu", "9d", 0.5, 0, 0.5], ["Mg", "3a", 0, 0, 0], ["Fe", "6c", 0, 0, 0.379], ["O", "6c", 0, 0, 0.2492], ["O", "18h", 0.1592, 0.8408, 0.0887]], "relaxed_in": "r²SCAN", "starting_structure": "a calculated one, made by putting other elements into a structure from the Materials Project or the Crystallography Open Database and relaxing it with the learned potential PET-OMat", "slab": {"atoms": 84, "thickness_A": 14.3, "surface_cell": {"a": 5.84, "b": 10.12, "gamma": 90.0}}}, "values": {"surface_energy_J_per_m2": 1.55, "work_function_eV": 5.22, "tensile_surface_stress_averaged_over_directions_N_per_m": 0.3, "outer_atoms_move_out_from_slab_middle_A": {"Cu": -0.27}, "moment_within_spheres_of_topmost_atoms_μB": {"Cu": 0.4, "Fe": 3.25}, "their_moment_within_spheres_in_the_crystal_μB": {"Cu": 0.8, "Fe": 3.49}}, "ground_state": {"method": "r²SCAN", "program": "dft", "energy_above_hull_meV_per_atom": 4, "magnetic_order": "ferrimagnetic"}, "notes_on_the_results": {"notes": ["Relaxing moves O atoms by up to 1.7 Å, so the values are of a face that has rearranged, and may no longer end as it was cut.", "In r²SCAN+U (U = 2.5 eV on Fe) the crystal is a metal. Here it's relaxed and cut without the U, which our slabs keep only for closed shells, or for magnets with a clear gap. The slab's d or f electrons may still have settled in other orbitals than the crystal's, which isn't checked directly.", "Another cut of this face gives 1.63 J/m², as the mean of its two sides.", "Another cut of this face gives 1.75 J/m², as the mean of its two sides."]}, "run_times": {"this_property": ["The learned potential PET-OMat, first guess at the structure, which DFT may not use (14 atoms): 7 s on 4 vCPUs (AMD EPYC).", "The learned potential PET-OMat, screening and relaxations of candidate slabs, 4 runs: from 80 s (at most 96 atoms, 1 face) to 6.2 min (at most 96 atoms, 12 faces) on 16 vCPUs (AMD EPYC), summing to 14 min.", "r²SCAN relaxation in a fixed cell, 7 runs (spin-polarised, cell with vacuum): from 3.8 min (42 atoms, 49 k-points, 7 steps) to 27 min (84 atoms, 28 k-points, 8 steps) on 16 vCPUs (Intel Xeon), summing to 88 min.", "r²SCAN single point, 12 runs (spin-polarised): from 72 s (14 atoms, 1,400 k-points) to 18 min (84 atoms, 60 k-points, cell with vacuum) on 16 vCPUs (Intel Xeon), summing to 84 min.", "Together these used 50 vCPU-hours.", "These runs were for 7 cuts of its faces together."]}}